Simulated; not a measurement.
{"formula": "Ca2La2In2N", "space_group": "I4_1/amd", "property": "orbital make-up of the electronic states", "method": {"name": "r²SCAN, with Löwdin's projections of the states", "program": "our DFT code", "known_error": "In our tests on 61 crystals, our DFT code and VASP agreed within 0.05 eV on a centre and 1 point on a share nine times in ten, but another choice of orbitals often changes a share by 10 to 60% of itself, and typically moves a centre by 0.1 eV, or by 0.3 for an early metal's d and 0.7 for a metal's p."}, "notes": ["Our DFT code projects the states on free atoms' orbitals, made orthogonal by Löwdin's method, and our own script averages over energy, so counts and shares are approximate.", "A shell's centre is the mean energy of the middle 80% of its filled states, over all its element's atoms, and its marks are the means around their 10% and 90% points. Its count includes its share of the bonds, so a formally empty shell has one too.", "What a shell has below the lowest energy that is counted, as in the 2s bands of N, O and F, is left out, so its count can be short.", "Energies are from the Fermi level, and states are counted down to −12 eV, or −17 for In 5s. A shell may have gaps between its marks, so its centre is a mean and needn't be a level. Weight in a distant band can pull a mark far out, and the centre too.", "Densities of states are of both spins, and are converged to about 5%, except beside narrow peaks and in dips. Those at the Fermi level are averaged over about 0.1 eV, so beside a steep edge they take in its tail.", "The rest of the states lies in shells that aren't named, such as most elements' outer s, or in no orbital, as between the atoms. Most metals' empty p shells aren't projected on, so their neighbours' counts and shares take in part of that weight.", "The empty d shell of Ca is projected on for the shares, and not for the counts.", "The d shells of Ca and La are wide enough to take in part of the neighbours' states, so their weight in the filled states and at the Fermi level can be too high.", "The f shell of La is empty in the free atom, so its count is mixed in from other states, and its weight in the filled states and at the Fermi level depends much on the projection.", "These states are calculated without spin–orbit coupling, which would split In 5p."], "values": {"filled_shells": {"La 5d": {"electrons_per_atom": 2.0, "centre_eV": -2.08, "lower_mark_eV": -4.6, "upper_mark_eV": -0.3}, "La 4f": {"electrons_per_atom": 0.2, "centre_eV": -2.19, "lower_mark_eV": -3.8, "upper_mark_eV": -0.5}, "In 5s": {"electrons_per_atom": 1.3, "centre_eV": -5.6, "lower_mark_eV": -6.8, "upper_mark_eV": -3.7}, "In 5p": {"electrons_per_atom": 2.6, "centre_eV": -1.71, "lower_mark_eV": -4.0, "upper_mark_eV": -0.9}, "N 2p": {"electrons_per_atom": 4.2, "centre_eV": -3.23, "lower_mark_eV": -4.0, "upper_mark_eV": -2.1}}, "states_at_the_fermi_level_per_eV_per_atom": 0.42, "mean_states_per_eV_per_atom_in_ranges_from_the_fermi_level": {"−1.5 to 0 eV": 0.48, "−0.3 to 0 eV": 0.32, "0 to 0.3 eV": 0.56, "0 to 1.5 eV": 0.88}, "shares_at_the_fermi_level_percent": {"La 5d": 53, "Ca 3d": 17, "In 5p": 15, "La 4f": 5, "In 5s": 3, "N 2p": 1, "the rest": 6}, "states_at_the_fermi_level_per_eV_per_atom_of_its_element": {"Ca 3d": 0.25, "La 5d": 0.77, "La 4f": 0.075, "In 5s": 0.039, "In 5p": 0.21, "N 2p": 0.034}}, "structure": {"origin_choice": 2, "cell": {"a": 5.115, "c": 28.145}, "sites": [["Ca", "8e", 0, 0.25, 0.7889], ["La", "8e", 0, 0.25, 0.1269], ["In", "8e", 0, 0.25, 0.2878], ["N", "4a", 0, 0.75, 0.125]], "relaxed_in": "r²SCAN", "starting_structure": "a calculated one, made by putting other elements into a structure from the Materials Project or the Crystallography Open Database and relaxing it with the learned potential PET-OMat"}, "ground_state": {"method": "r²SCAN", "program": "our DFT code", "energy_above_hull_meV_per_atom": 46, "magnetic_order": "none"}, "notes_on_the_results": {"notes": ["Within 1.5 eV of the Fermi level the density of states, per eV and atom and averaged over about 0.1 eV, is highest (1.29) at the upper end of that range. Within 1.5 eV of the Fermi level it is lowest (0.15) at −0.50 eV."]}, "run_times": {"this_property": ["Our DFT code, r²SCAN single point with density of states, 2 runs (14 atoms, 7×7×7 k-mesh, 13×13×13 k-mesh for the density of states): 53 to 63 s each on 16 vCPUs (AMD EPYC).", "Of these, the runs added for the analysis of the shells (methods run: r²SCAN) used 14 vCPU-minutes.", "Of these, the runs added for the analysis of the Fermi level (methods run: r²SCAN) used 17 vCPU-minutes.", "A calculation may also rest on runs that weren't added for it."]}}